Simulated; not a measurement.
{"formula": "Nb2GaB", "space_group": "P6_3/mmc", "property": "plasma frequency and Fermi velocity", "method": {"name": "r²SCAN", "program": "The DFT code and BoltzTraP2 26.3.1", "known_error": "In our tests on 28 metals, its plasma frequencies missed the measured ones by 13% in the median and were mostly too high, most of all in the magnets Fe and FeSn, at 1.7 and 2.6 times the measured."}, "notes": ["BoltzTraP2 interpolated the bands from 2400 irreducible k-points. The sums over the Fermi surface are at 300 K, without spin–orbit coupling. The plasma frequency is Drude's, unscreened. All electrons are taken to have one mean free path λ, which isn't calculated. Correlations that make electrons heavier are left out."], "values": {"plasma_frequency_eV": 3.53, "rms_fermi_velocity_1e5_m_per_s": 5.53, "resistivity_times_mean_free_path_1e-16_ohm_m2": 23.3, "lowest_plasma_frequency_eV": 3.28, "highest_plasma_frequency_eV": 3.99, "resistivity_times_mean_free_path_along_best_axis_1e-16_ohm_m2": 18.4, "resistivity_times_mean_free_path_along_worst_axis_1e-16_ohm_m2": 27.0}, "structure": {"cell": {"a": 3.207, "c": 13.588}, "sites": [["Nb", "4f", "1/3", "2/3", 0.5926], ["Ga", "2c", "1/3", "2/3", 0.25], ["B", "2a", 0, 0, 0]], "relaxed_in": "r²SCAN", "starting_structure": "a calculated one from the Open Quantum Materials Database"}, "ground_state": {"method": "r²SCAN", "program": "dft", "energy_above_hull_meV_per_atom": 110, "magnetic_order": "none"}, "notes_on_the_results": {"notes": ["The plasma frequency is 3.28 eV in the ab plane and 3.99 along c, with a root mean square of 3.53. On their own k-mesh, these sums have 0.24 states per eV and atom at the Fermi level.", "The resistivity times λ is 27.0 × 10⁻¹⁶ Ω m² in the ab plane and 18.4 along c, with a harmonic mean of 23.3."]}, "run_times": {"this_property": ["r²SCAN single point with band energies, 2 runs (8 atoms, 432 k-points): 7 s (bands at 81 k-points) and 24 s (bands at 132 k-points) on 4 vCPUs.", "r²SCAN single point with band energies, 7 runs (8 atoms, 432 k-points): from 7 s (bands at 340 k-points) to 18 s (bands at 2,400 k-points) on 16 vCPUs, summing to 81 s.", "BoltzTraP2, band interpolation and Boltzmann transport, 5 runs (8 atoms, 6 bands): from 6 s (81 irreducible k-points) to 52 s (2,400 irreducible k-points) on 4 vCPUs (AMD EPYC), summing to 85 s.", "Together these used 29 vCPU-minutes."]}}